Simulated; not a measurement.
{"step": "SiCl3I* → SiCl2I* + Cl*", "face": "C49-TiSi₂(021)", "about": "Part of a network of reactions for the thermal atomic layer deposition of TiSi2 on itself. The slab was cut from the crystal at rev-vdW-DF2's lattice (a = 3.537, b = 13.585, c = 3.572 Å), and is 8.6 Å thick, with its lowest 56% of atoms held and Si outermost. In rev-vdW-DF2 it had the lowest surface energy, by only 0.1%, of 34 endings of 9 low-index faces that aren't polar, each in its smallest cell, at chemical potentials midway between those of the film's equilibria with its two neighbouring solids. In rev-vdW-DF2's tests of this slab with Cl, CO and an adatom, a finer k-mesh than the energies' moved an energy of adsorption by up to 0.010 eV (0.7%), a wider cell (where the site was the same) by 0.01 eV (0.8%), and more held layers by 0.04 eV (3.3%), where the percentages are of those energies' mean size. By rev-vdW-DF2's static energies this ending would take up more Si even at the film's Si-poor limit, so a lone fragment here binds to a face that would probably be partly covered. The solid TiSi2 of a cycle's reactions is the usual form, against which this one's static energy is -0.015 eV an atom in rev-vdW-DF2. The film is taken to be this form of the crystal, though it may grow in another, or be amorphous.", "method": "Plane-wave PAW DFT in our DFT code. rev-vdW-DF2 made the structures and vibrations, from starts that learned potentials proposed, and r²SCAN+rVV10, optB88-vdW and RPBE are single points on those structures. optB88-vdW is close kin to rev-vdW-DF2, so their agreement shows little, and RPBE has no dispersion, so it binds large fragments too weakly. A star marks what is adsorbed. Each fragment is alone in its cell on a clean face, where a film that grows is crowded and rough. Energies are electronic, with no zero-point energy unless they say so. The slab is Ti30Si60, with its lowest 50 atoms held, in a cell of 1.36 nm² by 27.5 Å, with a dipole correction. Its k-mesh is 2×2 shifted for structures and 3×3 for energies, which are extrapolated from a Gaussian smearing of 0.2 eV. Each energy had a search for lower electronic states. rev-vdW-DF2's also tested for a magnet, and the other methods have spin only where it found one. Wavenumbers are with the slab held still, so by the reduced mass the stretch of a bond to one of its atoms is too low, by up to about half where that atom is much the lighter. Reactants and products are each at their lowest found, and apart, from runs that aren't among those timed here. For a metal complex that any cycle doses, a whole silane, H2, O2, O3 and N2O, that is only among the forms in which it lands from the gas. Free molecules and solids were relaxed in rev-vdW-DF2 too, in cells and meshes of their own, and each method has one cutoff for them and the slab. Atoms count as bonded within 1.22 times the sum of their covalent radii plus 0.1 Å, and hollows of different stacking aren't told apart.", "search": "The learned potential PET-MAD began 36 scans and 80 guesses with the bonds half made, and refined the lowest, which it also tried at 24 other places. Another learned potential climbed from 32 copies of the lowest tops. DFT tried 3 of the lowest paths, and a lower one may exist. Moves between sites and conformers are taken to be faster than the step. One calculator jumped between all these structures, which is the likely cause of any warning on its trajectory's energy.", "known_errors": ["Against 15 barriers of small molecules on Ru, Rh, Ir and NiAl, derived from measurements (three are those of functionals that match molecular beams, one of them RPBE), the mean absolute error was 0.41 eV (46% of the mean size) in rev-vdW-DF2, 0.50 (55%) in r²SCAN+rVV10, 0.35 (39%) in optB88-vdW and 0.16 (18%) in RPBE. On average rev-vdW-DF2 put the 7 from the gas 0.56 eV (77%) too low, the 5 splittings on the surface 0.29 eV (31%) too low and the 3 recombinations 0.28 eV (22%) too high. In rev-vdW-DF2, 29 differences between them of over 0.2 eV (0.87 on average) were 58% off, and 86% had the right sign. So rev-vdW-DF2 missed our pass mark (0.2 eV and 25%, with differences under 50% off and 85% right in sign). RPBE met it. Trends between faces are barely tested. No measured case had a halogen, a precursor or a large ligand, or was on Mo or a silicide.", "A random 162 steps were searched again on PET-MAD alone, about three times as hard and from another seed. In rev-vdW-DF2 its top was over 0.1 eV lower (about 14% of a typical barrier) in 24, and that much higher in 11. Only 10 of the lower ones were converged saddles that lead to the products, and those were at most 0.5 eV lower.", "As a test of the program alone, VASP made r²SCAN+rVV10 single points on the same structures for 1099 steps of smaller fragments without spin. Its barriers differed from our DFT code's by a mean 0.004 eV (0.6% of their mean size), and by at most 0.03."], "outcome": "The top is a saddle that was converged on DFT's forces, with a negative curvature along its mode. DFT relaxations from its two sides gave the structures before and after it. Those could stop at 0.05 eV/Å, so either may be a shelf and no true minimum.", "top_above_the_reactants_eV": {"rev-vdW-DF2": 0.51, "r²SCAN+rVV10": 0.68, "optB88-vdW": 0.56, "RPBE": 0.89, "range": "0.38 eV, 58% of their mean size (0.17 eV without RPBE)"}, "top_above_the_free_molecule_eV": {"rev-vdW-DF2": 0.07, "r²SCAN+rVV10": 0.24, "optB88-vdW": 0.01, "RPBE": 1.12, "range": "1.11 eV, 308% of their mean size (0.23 eV without RPBE)", "signs": "too near zero to tell"}, "reaction_energy_eV": {"rev-vdW-DF2": -1.36, "r²SCAN+rVV10": -1.41, "optB88-vdW": -1.22, "RPBE": -0.38, "range": "1.03 eV, 94% of their mean size (0.19 eV without RPBE)", "signs": "agree"}, "rates": {"about": "By transition-state theory, at kT/h over the highest in free energy of the top and the two sides, with no tunnelling, diffusion or count of equivalent paths. Where two fragments meet, a constant is per site, and is to be multiplied by both coverages. The adsorbate's atoms vibrate harmonically on a rigid slab, with imaginary modes and those under 50 cm⁻¹ raised to that, which understates the entropy of what is loosely bound.", "°C": [200, 300, 400], "forward": {"rev-vdW-DF2_zero_point_change_to_the_top_eV": -0.03, "rev-vdW-DF2_prefactor_over_the_top_at_300_°C_per_s": "1.9e+12", "log10_rate_constant_per_s": {"rev-vdW-DF2": [7.1, 8.1, 8.7], "r²SCAN+rVV10": [5.3, 6.6, 7.4], "optB88-vdW": [6.5, 7.6, 8.3], "RPBE": [3.0, 4.7, 5.8], "range": [4.1, 3.4, 2.9], "range_without_RPBE": [1.8, 1.5, 1.3]}}, "backward": {"rev-vdW-DF2_zero_point_change_to_the_top_eV": 0.0, "rev-vdW-DF2_prefactor_over_the_top_at_300_°C_per_s": "9.7e+12", "log10_rate_constant_per_s": {"rev-vdW-DF2": [-6.8, -3.4, -0.9], "r²SCAN+rVV10": [-9.3, -5.4, -2.6], "optB88-vdW": [-6.0, -2.6, -0.3], "RPBE": [-0.5, 1.8, 3.5], "range": [8.8, 7.2, 6.1], "range_without_RPBE": [3.3, 2.8, 2.3]}}, "from_the_gas": {"about": "Of an ideal gas that is trapped at every collision, and then either leaves or takes this step, on 15 sites a nm².", "collisions_per_site_and_s_at_10_Pa": [5000.0, 4500.0, 4200.0], "log10_chance_per_collision": {"rev-vdW-DF2": [-5.6, -5.3, -5.0], "r²SCAN+rVV10": [-7.4, -6.8, -6.3], "optB88-vdW": [-5.0, -4.8, -4.6], "RPBE": [-16.8, -14.5, -12.9], "range": [11.8, 9.7, 8.3], "range_without_RPBE": [2.4, 2.0, 1.7]}}}, "in_rev-vdW-DF2": {"apart": {"SiCl3I*": "no bond to the slab", "Cl*": "Cl to 1 Si and 1 Ti", "SiCl2I*": "Si to 1 Si and 1 Ti; Cl to 1 Ti; I to 1 Si and 1 Ti"}, "along_the_path": {"before": {"eV_against_the_top_on_the_structures_mesh": -0.49, "parting_Si2–Cl3_Å": 2.04, "bonded": "no bond to the slab"}, "top": {"eV_against_the_top_on_the_structures_mesh": 0.0, "parting_Si2–Cl3_Å": 2.27, "bonded": "Cl to 1 Ti"}, "after": {"eV_against_the_top_on_the_structures_mesh": -1.54, "parting_Si2–Cl3_Å": 4.28, "bonded": "Si to 1 Si; Cl to 1 Si and 1 Ti"}}, "at_the_top": {"bonds_to_the_slab_Å": {"Cl3–Ti(s)": [2.57]}, "own_bonds_Å": {"Cl1–Si2": 2.08, "Si2–Cl3": 2.27, "Si2–Cl4": 2.08, "Si2–I5": 2.49}, "bader_charge_e": -0.36, "bader_charges_e": {"Cl1": -0.72, "Si2": 2.1, "Cl3": -0.67, "Cl4": -0.71, "I5": -0.36}, "work_function_eV": {"clean": 4.95, "with_it": 5.2}, "d_band_centre_of_the_bonded_atoms_when_clean_eV": 1.01, "largest_move_of_a_slab_atom_Å": 0.21, "wavenumbers_cm-1": "73i 9 22 36 49 80 96 121 143 144 212 223 356 466 505", "structure_Å": "Cl1 0.00 0.00 2.87; Si2 -1.98 -0.64 2.85; Cl3 -2.49 -2.43 1.54; Cl4 -2.11 -1.74 4.62; I5 -3.63 1.17 3.28; Ti(s) -1.79 -2.17 -0.93"}}, "notes": ["SiCl3I* is taken as it lands from the gas, with no full bond from its Si to the slab. A form with one may be much lower, and may be the one in which it lands on another face.", "In RPBE the reactant lies above the free molecule at this structure, so that method's rates here mean little."], "doubts": ["Some of these results are doubtful; see the notes after them."], "notes_on_the_results": {"doubts": ["SiCl2I* moves an atom of the slab by 1.34 Å, so it doesn't simply lie on the face as that was cut.", "SiCl2I* is 0.12 eV higher in rev-vdW-DF2 in the lowest pose found with no bond past the usual limit."]}, "run_times": ["a search for a fragment's poses with the learned potential PET-MAD (95 atoms): 560 s on 16 vCPUs (Intel Xeon).", "a search for a step's saddles with the learned potential PET-MAD (95 atoms): 2,639 s on 16 vCPUs (Intel Xeon).", "rev-vdW-DF2 search for a saddle and its ends in our DFT code, with the learned potential PET-MAD choosing the steps, 2 runs (95 atoms): 1,694 to 2,762 s each on 16 vCPUs (Intel Xeon).", "rev-vdW-DF2 relaxation of a slab in our DFT code (90 atoms): 52 s on 16 vCPUs (Intel Xeon).", "rev-vdW-DF2 single point on a slab in our DFT code, with a search for lower electronic states, 3 runs (90 to 95 atoms): 22 to 348 s each on 16 vCPUs (AMD EPYC).", "r²SCAN+rVV10 single point on a slab in our DFT code, with a search for lower electronic states, 2 runs (90 to 95 atoms): 124 to 125 s each on 16 vCPUs (AMD EPYC).", "optB88-vdW single point on a slab in our DFT code, with a search for lower electronic states, 2 runs (90 to 95 atoms): 53 to 68 s each on 16 vCPUs (AMD EPYC, Intel Xeon).", "RPBE single point on a slab in our DFT code, with a search for lower electronic states, 2 runs (90 to 95 atoms): 38 to 69 s each on 16 vCPUs (AMD EPYC, Intel Xeon).", "searches for saddles and their ends with a learned potential, and not DFT (95 atoms): 20 s on one shared H100.", "rev-vdW-DF2 force constants of an adsorbate by finite differences in our DFT code (95 atoms): 443 s on 16 vCPUs (AMD EPYC)."]}